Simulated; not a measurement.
{"formula": "Na6TiBr8", "space_group": "R-3m", "property": "Bader charges", "method": {"name": "r²SCAN+U+rVV10 (U = 1.4 eV on Ti), with Bader's analysis of the density", "program": "our DFT code", "known_error": "In our tests on over 100 crystals, our DFT code's and VASP's mean charges of an element differed by 0.01 e in the median, and by about 0.3 e at most, in perchlorates, where our DFT code's match a calculation with all the electrons."}, "notes": ["A Bader charge is not an oxidation state: in a salt it's usually smaller, and in an alloy it also counts how the atoms share the space.", "Our own script averages the atoms' charges, and gives any maximum of the density on a bond between two like atoms of a non-metal or metalloid to those atoms.", "The remaining notes are on the crystal's structure and ground state.", "In our tests on five chlorides and bromides, the gap in r²SCAN with a U was up to 1.5 eV too narrow.", "r²SCAN+U+rVV10 can choose the wrong magnetic order, or give one to a crystal that really has none.", "With a U, an order of the d orbitals can distort a crystal far more than it really does."], "caution": "The crystal's structure or ground state is in some doubt; see the notes after the results.", "values": {"mean_charges_e": {"Na": 0.87, "Ti": 1.46, "Br": -0.84}, "mean_basin_volumes_Å3": {"Na": 9.4, "Ti": 13.1, "Br": 41.0}}, "structure": {"cell": {"a": 8.303, "c": 20.233}, "sites": [["Na", "9d", 0.5, 0, 0.5], ["Na", "9e", 0.5, 0, 0], ["Ti", "3a", 0, 0, 0], ["Br", "6c", 0, 0, 0.2499], ["Br", "18h", 0.1565, 0.8435, 0.078]], "relaxed_in": "r²SCAN+U+rVV10 (U = 1.4 eV on Ti)", "starting_structure": "a calculated one, made by putting other elements into a structure from the Materials Project or the Crystallography Open Database and relaxing it with the learned potential PET-OMat"}, "ground_state": {"method": "r²SCAN+U+rVV10", "program": "our DFT code", "energy_above_hull_meV_per_atom": 6, "magnetic_order": "ferromagnetic", "kind_of_order_is_decided_in_this_method": false}, "notes_on_the_results": {"notes": ["The remaining notes are on the crystal's structure and ground state.", "The crystal's structure is within 0.1 Å of space group Fm-3m.", "The crystal's relaxation began in space group Fm-3m with 15 atoms in the primitive cell, and didn't keep that symmetry.", "The magnetic order is undecided, since the lowest states are too close to rank with confidence. The spins lie 8.3 Å or more apart and hardly couple, so they would be paramagnetic at all but the lowest temperatures.", "The gap depends on the order: in r²SCAN+U+rVV10 and on the same k-points, another state, with opposed spins and no net moment, has a gap that is 0.08 eV wider."]}, "run_times": {"this_property": ["Our DFT code, r²SCAN+U+rVV10 single point with Bader charges (15 atoms, 128 k-points, spin-polarised): 31 s on 16 vCPUs (Intel Xeon)."]}}